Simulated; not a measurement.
{"formula": "Au7InAl2", "space_group": "I4/mmm", "property": "Mössbauer parameters", "of": {"nucleus": "197Au"}, "method": {"name": "r²SCAN", "program": "dft", "known_error": "Those of linear gold(I) were 11 to 38% too small, and those of square-planar gold(III) up to 1.9 mm/s off, most of all where the measured one is near zero."}, "notes": ["Spin–orbit coupling is left out, which can move the gradients at and beside Au and In. In our tests it moved some heavy elements' by next to nothing, and Bi's in Bi₂Se₃ by over half.", "The line was fitted to shifts from −1.47 to +2.45 mm/s, so one outside that range may be further off."], "structure": {"cell": {"a": 4.341, "c": 19.502}, "sites": [["Au", "2a", 0, 0, 0], ["Au", "4d", 0, 0.5, 0.25], ["Au", "8g", 0, 0.5, 0.1018], ["In", "2b", 0, 0, 0.5], ["Al", "4e", 0, 0, 0.1744]], "relaxed_in": "r²SCAN", "starting_structure": "a calculated one from the Alexandria database"}, "values": {"sites": {"Au1": {"isomer_shift_mm_per_s": null, "quadrupole_splitting_mm_per_s": -0.67, "Vzz_1e21_V_per_m2": -6.29, "asymmetry": 0, "Vzz_axis": "along c"}, "Au2": {"isomer_shift_mm_per_s": null, "quadrupole_splitting_mm_per_s": -1.05, "Vzz_1e21_V_per_m2": -9.91, "asymmetry": 0, "Vzz_axis": "along c (towards a neighbouring Au)"}, "Au3": {"isomer_shift_mm_per_s": null, "quadrupole_splitting_mm_per_s": 0.66, "Vzz_1e21_V_per_m2": 6.24, "asymmetry": 0.02, "Vzz_axis": "at right angles to c"}}}, "ground_state": {"method": "r²SCAN", "program": "dft", "energy_above_hull_meV_per_atom": 11, "magnetic_order": "none"}, "notes_on_the_results": {"notes": ["The parameters are for atoms at rest. Velocities are for the γ ray of 77.3 keV. The splitting has the sign of eQVzz, for the ground level's tabulated quadrupole moment Q of +547 mb (Stone, IAEA, INDC(NDS)-0833, 2021). A site's number counts its element's sites in the structure's order.", "At Au1 the isomer shift comes out as +0.04 mm/s.", "At Au2 the isomer shift comes out as +3.06 mm/s.", "At Au3 the isomer shift comes out as +2.19 mm/s.", "By Löwdin's projections in the DFT code, Au1's d orbitals hold 9.72 electrons, and dxy + dx²−y² − (dxz + dyz)/2 − dz² is 0.00, with z along the axis of Vzz; Au2's d orbitals hold 9.65 electrons, and dxy + dx²−y² − (dxz + dyz)/2 − dz² is +0.02, with z along the axis of Vzz; Au3's d orbitals hold 9.68 electrons, and dxy + dx²−y² − (dxz + dyz)/2 − dz² is −0.07, with z along the axis of Vzz. These counts move charge from anions to cations, so they compare only between sites with like neighbours, and to about 0.03 electron. A positive imbalance makes Vzz more positive, but uneven p orbitals, which aren't counted, often outweigh it.", "The isomer shift is against a source in Pt, from the density at the nucleus by a straight line that is fitted to the measured shifts of 12 sites. It misses those by nearly a fifth of their range, so the shift isn't given as a value."]}, "run_times": {"this_property": ["r²SCAN single point with electric field gradients (10 atoms, 2,352 k-points): 2.5 min on 4 vCPUs (Intel Xeon).", "r²SCAN single point with electric field gradients on a coarser k-mesh as a check (10 atoms, 1,125 k-points): 56 s on 4 vCPUs (Intel Xeon).", "r²SCAN single point (10 atoms, 512 k-points): 25 s on 4 vCPUs (AMD EPYC).", "Together these used 15 vCPU-minutes."]}}